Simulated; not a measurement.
{"formula": "ZnCo2S4", "space_group": "Fd-3m", "property": "phonon spectrum", "method": {"name": "harmonic phonons by finite displacements in r²SCAN", "program": "The DFT code for the forces and phonopy 4.13 for the interpolation, with our own scripts for the force constants and sums", "known_error": "In our tests of r²SCAN on insulators without moments, the highest optical frequency at Γ, without any longitudinal shift, was typically 1.3% from the measured one (91 crystals) and the entropy at 298 K 1.2% (62), with nine in ten within about 6 and 4%, but one soft polar mode was 30% too low."}, "notes": ["The force constants are from frozen waves at 3 distinct wavevectors, on a superlattice that is at least 13 Å across.", "The LO–TO splitting is from Born charges and ε∞ found by perturbation theory with r²SCAN.", "The sums over the modes are given whether or not the crystal survives to each temperature, and leave out anharmonicity and thermal expansion.", "An instability between the calculated wavevectors could be missed, as could a weak one to a uniform strain.", "The Debye temperature is that of a Debye spectrum with the same mean frequency, and can lie far from the usual one, which rests on the sound waves.", "The dispersion's lines are in the reciprocal axes of the conventional cell, and run from Γ up to the wave that doubles the primitive cell. A point with * is interpolated, which is least sure for the lowest branches, and can make a real mode imaginary. At ζ = 0 the longitudinal modes have their shift for that direction."], "structure": {"origin_choice": 2, "cell": {"a": 9.582}, "sites": [["Zn", "8a", 0.125, 0.125, 0.125], ["Co", "16d", 0.5, 0.5, 0.5], ["S", "32e", 0.2647, 0.2647, 0.2647]], "relaxed_in": "r²SCAN", "starting_structure": "a calculated one from the Materials Project"}, "values": {"has_imaginary_modes": false, "highest_frequency_cm-1": 419, "optical_frequencies_at_gamma_cm-1": [132, 132, 132, 149, 149, 149, 167, 167, 167, 266, 266, 266, 267, 267, 267, 271, 271, 288, 288, 326, 328, 328, 328, 343, 343, 350, 350, 350, 376, 376, 376, 379, 379, 379, 390, 391, 391, 391, 419], "frequencies_at_zone_boundary_cm-1": {"L": [85, 85, 111, 111, 143, 145, 145, 147, 154, 184, 199, 199, 212, 221, 221, 264, 264, 287, 289, 289, 296, 312, 312, 314, 314, 331, 340, 341, 341, 346, 346, 356, 373, 373, 374, 374, 380, 380, 384, 397, 403, 409], "X": [108, 108, 124, 124, 140, 140, 149, 149, 195, 195, 200, 200, 207, 207, 216, 216, 273, 273, 293, 293, 316, 316, 317, 317, 320, 320, 335, 335, 345, 345, 357, 357, 359, 359, 371, 371, 376, 376, 382, 382, 405, 405]}, "dispersion_cm-1": {"(ζ, 0, 0)": {"ζ = 0": [0, 0, 0, 132, 132, 132, 149, 149, 152, 167, 167, 167, 266, 266, 266, 267, 267, 268, 271, 271, 288, 288, 326, 328, 328, 328, 343, 343, 350, 350, 350, 376, 376, 376, 379, 379, 380, 390, 391, 391, 393, 419], "ζ = 1/2*": [66, 66, 104, 128, 128, 134, 150, 150, 156, 172, 172, 183, 242, 242, 246, 250, 266, 285, 288, 288, 291, 297, 300, 332, 332, 333, 337, 344, 344, 344, 345, 370, 370, 373, 373, 376, 376, 387, 387, 389, 398, 414], "ζ = 1": [108, 108, 124, 124, 140, 140, 149, 149, 195, 195, 200, 200, 207, 207, 216, 216, 273, 273, 293, 293, 316, 316, 317, 317, 320, 320, 335, 335, 345, 345, 357, 357, 359, 359, 371, 371, 376, 376, 382, 382, 405, 405]}, "(ζ, ζ, 0)": {"ζ = 0": [0, 0, 0, 132, 132, 132, 149, 149, 152, 167, 167, 167, 266, 266, 266, 267, 267, 268, 271, 271, 288, 288, 326, 328, 328, 328, 343, 343, 350, 350, 350, 376, 376, 376, 379, 379, 380, 390, 391, 391, 393, 419], "ζ = 1/2*": [80, 93, 115, 125, 139, 140, 146, 154, 161, 172, 173, 200, 208, 244, 245, 246, 256, 282, 287, 291, 298, 303, 307, 321, 329, 334, 337, 340, 342, 345, 345, 361, 368, 369, 375, 377, 378, 378, 385, 394, 401, 410], "ζ = 1": [108, 108, 124, 124, 140, 140, 149, 149, 195, 195, 200, 200, 207, 207, 216, 216, 273, 273, 293, 293, 316, 316, 317, 317, 320, 320, 335, 335, 345, 345, 357, 357, 359, 359, 371, 371, 376, 376, 382, 382, 405, 405]}, "(ζ, ζ, ζ)": {"ζ = 0": [0, 0, 0, 132, 132, 132, 149, 149, 152, 167, 167, 167, 266, 266, 266, 267, 267, 268, 271, 271, 288, 288, 326, 328, 328, 328, 343, 343, 350, 350, 350, 376, 376, 376, 379, 379, 380, 390, 391, 391, 393, 419], "ζ = 1/4*": [51, 51, 98, 125, 125, 137, 149, 149, 158, 160, 178, 178, 243, 243, 252, 266, 266, 275, 283, 283, 294, 294, 308, 333, 333, 335, 335, 335, 342, 348, 348, 368, 375, 375, 376, 376, 381, 386, 386, 395, 397, 415], "ζ = 1/2": [85, 85, 111, 111, 143, 145, 145, 147, 154, 184, 199, 199, 212, 221, 221, 264, 264, 287, 289, 289, 296, 312, 312, 314, 314, 331, 340, 341, 341, 346, 346, 356, 373, 373, 374, 374, 380, 380, 384, 397, 403, 409]}}, "density_of_states": {"bin_width_cm-1": 25, "percent_of_modes": [0, 0, 1, 2, 6, 8, 6, 5, 3, 5, 5, 9, 8, 16, 11, 11, 4]}, "mean_frequency_cm-1": 275, "mean_frequency_by_element_cm-1": {"Zn": 158, "Co": 265, "S": 310}, "debye_temperature_of_the_mean_frequency_K": 528, "widest_gap_cm-1": 0, "zero_point_energy_meV_per_atom": 51.1, "vibrational_free_energy_meV_per_atom": {"50 K": 51, "100 K": 50, "200 K": 40, "298 K": 22, "600 K": -74, "1000 K": -259}, "vibrational_entropy_J_per_K_mol_atoms": {"50 K": 0.9, "100 K": 4.6, "200 K": 14.0, "298 K": 21.9, "600 K": 37.9, "1000 K": 50.3}, "isochoric_heat_capacity_J_per_K_mol_atoms": {"50 K": 2.5, "100 K": 8.9, "200 K": 17.9, "298 K": 21.3, "600 K": 24.0, "1000 K": 24.6}, "isochoric_specific_heat_at_298_K_J_per_g_K": 0.479, "mean_on_site_force_constant_N_per_m": {"Zn": 114, "Co": 270, "S": 194}, "rms_displacement_along_one_axis_at_298_K_Å": {"Zn": 0.082, "Co": 0.061, "S": 0.069}, "rms_displacement_along_one_axis_at_0_K_Å": {"Zn": 0.043, "Co": 0.036, "S": 0.044}}, "ground_state": {"method": "r²SCAN", "program": "dft", "energy_above_hull_meV_per_atom": 5, "magnetic_order": "none"}, "notes_on_the_results": {"notes": ["The optical frequencies at Γ are without the shift of the longitudinal modes, which takes none above the highest.", "The zone's boundary is listed only where a wave doubles the cell. The softest mode there has 40% of its kinetic energy on S, 35% on Co and 25% on Zn, and moves the atoms mostly across the wavevector.", "The spectrum has no gap wider than 6 cm⁻¹.", "The remaining notes are on the crystal's structure and ground state.", "At its size, the gap in r²SCAN is typically 20 to 40% too narrow, by our tests, and can be under half the real one."]}, "run_times": {"this_property": ["r²SCAN single point (14 atoms, 128 k-points): 10 s on 4 vCPUs (AMD EPYC).", "r²SCAN single point, 14 runs: from 8 s (14 atoms, 128 k-points) to 26 s (28 atoms, 64 k-points) on 16 vCPUs (AMD EPYC), summing to 4.5 min.", "r²SCAN DFPT permittivity and Born charges with their ground state (14 atoms, 5×5×5 k-mesh, further k-points of its own for the field's response): 17 s on 16 vCPUs (AMD EPYC).", "phonopy, phonon spectrum and thermal properties from given force constants (14 atoms): 3 s on 4 vCPUs (AMD EPYC).", "phonopy, phonon density of states from given force constants (14 atoms): 2 s on 4 vCPUs (AMD EPYC).", "phonopy, phonon dispersion from given force constants (14 atoms): 2 s on 4 vCPUs (AMD EPYC).", "Together these used 78 vCPU-minutes."]}}